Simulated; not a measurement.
{"formula": "Cs2MnSnO4", "space_group": "I-4", "property": "refractive index and optical absorption", "method": {"name": "r²SCAN+U by independent particles, moved to HSE06's gap, without excitons, local fields, phonons or spin–orbit coupling", "program": "dft", "known_error": "We have no test on magnets, and in our tests on 54 other crystals with direct gaps over 1.2 eV, it missed the refractive index measured below the gap by 3% on average."}, "notes": ["In a magnet one shift for all transitions is crude, and those within an ion's own shell, which colour many such crystals, are missing.", "The onsets share the error of HSE06's gap. In our tests on eight chalcogenides of divalent manganese, HSE06 missed the measured gap by 0.3 eV on average, and was about 1 eV too narrow in the one oxide.", "The remaining notes are on the crystal's structure and ground state.", "In our tests on oxides of divalent Mn or Ni, the gap in r²SCAN with a U was mostly too narrow, by up to 1.8 eV.", "r²SCAN+U can choose the wrong magnetic order, or give one to a crystal that really has none."], "caution": "Some of these results are doubtful; see the notes after them.", "values": {"refractive_index_at_long_wavelengths": 1.84, "electronic_permittivity": 3.37, "refractive_index_at_589_nm": 1.89, "refractive_index_at_589_nm_by_polarisation": {"across c": 1.9, "along c": 1.88}, "birefringence_at_long_wavelengths": 0.028, "birefringence_at_589_nm": 0.02, "abbe_number": null, "onset_of_direct_absorption_at_1_per_μm_eV": 2.78, "onset_above_band_gap_eV": 0.16, "onset_of_direct_absorption_at_10_per_μm_eV": 4.01, "direct_absorption_at_589_nm_per_μm": 0, "efficiency_of_an_ideal_solar_cell_0.5_μm_thick_by_direct_absorption_percent": 7.4}, "structure": {"cell": {"a": 6.256, "c": 8.334}, "sites": [["Cs", "2a", 0, 0, 0], ["Cs", "2c", 0, 0.5, 0.25], ["Mn", "2b", 0, 0, 0.5], ["Sn", "2d", 0, 0.5, 0.75], ["O", "8g", 0.1109, 0.2605, 0.6224]], "relaxed_in": "r²SCAN+U (U = 1.7 eV on Mn)", "starting_structure": "a calculated one from the Alexandria database"}, "ground_state": {"method": "r²SCAN+U", "program": "dft", "energy_above_hull_meV_per_atom": 31, "magnetic_order": "antiferromagnetic"}, "notes_on_the_results": {"notes": ["Every transition is moved up by 0.81 eV, which makes the least direct gap 2.62 eV, as in HSE06. That is also its band gap.", "The transition across r²SCAN+U's least direct gap is weak: its Kane energy 2|p|²/m is 0.42 eV, as a mean over polarisations (0.00 across c and 1.3 along c). No transition at that point up to 3.0 eV higher has a mean Kane energy of 1 eV.", "Some polarisation reaches 1 per μm at 2.64 eV, and at 3.14 eV all of them do, a spread of 0.50 eV. By axis, it is first reached at 3.06 eV across c and 2.64 eV along c.", "Up to 10 eV, the mean ε₂, smoothed by 0.1 eV, has peaks of 1.1 at 4.2 eV, 2.3 at 6.0 eV and 3.2 at 8.1 eV.", "The mean index rises by 0.0652 from 656 to 486 nm, for an Abbe number of 13.7, which doesn't count, since the crystal absorbs at or near those wavelengths.", "Sunlight (AM1.5G) offers 4.9 mA/cm² above the band gap of 2.62 eV, of which a film 500 nm thick on a mirror, with no reflection at its front, absorbs 3.5. With only the radiative loss of a perfect absorber with that gap, a film's efficiency would be 7.4%.", "The order of its spins splits polarisations that the given structure makes alike, so the spread of the onsets is unsure, and the birefringence may owe something to that order."]}, "run_times": {"this_property": ["HSE06 single point with band energies (16 atoms, 30 k-points, bands at 4 k-points, spin-polarised): 97 s on 16 vCPUs (Intel Xeon).", "r²SCAN+U single point with independent-particle optics (16 atoms, 108 k-points, 144 bands, k·p interpolation between the k-points, spin-polarised): 55 s on 16 vCPUs (AMD EPYC).", "r²SCAN+U single point with independent-particle optics (16 atoms, 108 k-points, 1 k-point for the optics, 36 empty bands, spin-polarised): 82 s on 16 vCPUs (Intel Xeon).", "Together these used 62 vCPU-minutes."]}}